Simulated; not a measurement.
{"formula": "LaGaAl3", "space_group": "I4mm", "property": "plasma frequency and Fermi velocity", "method": {"name": "r²SCAN", "program": "The DFT code and BoltzTraP2 26.3.1", "known_error": "In our tests on 28 metals, its plasma frequencies missed the measured ones by 13% in the median and were mostly too high, most of all in the magnets Fe and FeSn, at 1.7 and 2.6 times the measured."}, "notes": ["BoltzTraP2 interpolated the bands from 444 irreducible k-points. The sums over the Fermi surface are at 300 K, without spin–orbit coupling. The plasma frequency is Drude's, unscreened. All electrons are taken to have one mean free path λ, which isn't calculated. Correlations that make electrons heavier are left out."], "values": {"plasma_frequency_eV": 5.07, "rms_fermi_velocity_1e5_m_per_s": 6.61, "resistivity_times_mean_free_path_1e-16_ohm_m2": 13.4, "lowest_plasma_frequency_eV": 4.74, "highest_plasma_frequency_eV": 5.68, "resistivity_times_mean_free_path_along_best_axis_1e-16_ohm_m2": 10.4, "resistivity_times_mean_free_path_along_worst_axis_1e-16_ohm_m2": 15.7}, "structure": {"cell": {"a": 4.316, "c": 11.116}, "sites": [["La", "2a", 0, 0, 0], ["Ga", "2a", 0, 0, 0.3875], ["Al", "2a", 0, 0, 0.6158], ["Al", "4b", 0, 0.5, 0.2527]], "relaxed_in": "r²SCAN", "starting_structure": "a calculated one from the Alexandria database"}, "ground_state": {"method": "r²SCAN", "program": "dft", "energy_above_hull_meV_per_atom": 0, "magnetic_order": "none"}, "notes_on_the_results": {"notes": ["The plasma frequency is 4.74 eV in the ab plane and 5.68 along c, with a root mean square of 5.07. On their own k-mesh, these sums have 0.47 states per eV and atom at the Fermi level.", "The resistivity times λ is 15.7 × 10⁻¹⁶ Ω m² in the ab plane and 10.4 along c, with a harmonic mean of 13.4."]}, "run_times": {"this_property": ["r²SCAN single point with band energies, 4 runs (5 atoms, 512 k-points): from 10 s (bands at 89 k-points) to 40 s (bands at 320 k-points) on 4 vCPUs (AMD EPYC), summing to 1.9 min.", "r²SCAN single point with band energies (5 atoms, 512 k-points, bands at 444 k-points): 7 s on 16 vCPUs (AMD EPYC).", "BoltzTraP2, band interpolation and Boltzmann transport, 3 runs (5 atoms, 4 bands): from 10 s (89 irreducible k-points) to 15 s (444 irreducible k-points) on 4 vCPUs (AMD EPYC), summing to 36 s.", "Together these used 12 vCPU-minutes."]}}